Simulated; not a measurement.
{"formula": "Sr2AuGa7", "space_group": "P4mm", "property": "relaxed structure and formation energy", "method": {"name": "r²SCAN", "program": "dft", "known_error": "On alloys and other crystals with few anions or none in our tests, it missed measured formation enthalpies by 0.05 eV per atom and volumes by 1.5% on average. Its competing phases and elements may have used one too. Put on one zero, their energies agreed within 0.13 meV per atom in nine of ten, but about one magnetic run in fifty ended in another state."}, "notes": ["A learned potential took the relaxation's first steps, and DFT finished it. No distortion of lower symmetry was looked for, except any that an order of spins or orbitals brings, so the crystal may be unstable against one.", "The values with spin–orbit coupling rest on a further run, with no atom moved. All the others leave it out.", "The hull is built from a list of measured and predicted phases of these elements, in the same method. Most of those were relaxed by a learned potential and then loosely by DFT, which in a few left the potential's cell as it was.", "In our tests the cohesive energies of 22 transition metals missed by 0.4 eV per atom on average, and a compound carries its elements' errors in proportion.", "The states at the Fermi level are averaged over about 0.1 eV.", "A label such as Sr1 counts that element's sites, in the structure's order.", "The formation energy is relative to fcc Sr (ferromagnetic in r²SCAN, unlike the real metal; the moments lower that metal by about 8 meV per Sr atom), fcc Au and α-Ga.", "Our list of phases has no other structure of this formula, so none was compared."], "values": {"formation_energy_eV_per_atom": -0.535, "energy_above_hull_meV_per_atom": 1, "cohesive_energy_eV_per_atom": 3.22, "band_gap_eV": 0.0, "states_at_fermi_level_per_eV_per_atom": 0.29, "unenhanced_sommerfeld_coefficient_mJ_per_K2_per_mol_of_atoms": 0.67, "density_g_per_cm3": 6.81, "volume_Å3_per_atom": 20.98, "magnetic_order": "none", "formation_energy_with_spin_orbit_eV_per_atom": -0.542, "band_gap_with_spin_orbit_eV": 0.0, "states_at_fermi_level_with_spin_orbit_per_eV_per_atom": 0.28, "dimensions_of_bonding": 3, "is_polar": true, "nearest_neighbours_Å": {"Ga–Ga": 2.53, "Au–Ga": 2.57, "Sr–Ga": 3.33}, "neighbours": {"Sr1": "16 Ga at 3.33 to 3.51 Å", "Sr2": "12 Ga (4 at 3.33, 4 at 3.51 and 4 at 3.54 Å) and 4 Au at 3.36 Å", "Au": "5 Ga (1 at 2.57 and 4 at 2.63 Å) and 4 Sr at 3.36 Å", "Ga1": "1 Au at 2.57 Å, 4 Ga at 2.65 Å and 4 Sr at 3.33 Å", "Ga2 and Ga3": "5 Ga at 2.53 to 2.64 Å and 4 Sr at 3.33 to 3.34 Å", "Ga4": "2 Au at 2.63 Å, 6 Ga (2 at 2.64 and 4 at 3.09 Å) and 4 Sr (2 at 3.50 and 2 at 3.54 Å) [distorted cuboctahedron]", "Ga5": "8 Ga (2 at 2.62, 2 at 2.65 and 4 at 3.09 Å) and 4 Sr at 3.51 Å [distorted cuboctahedron]"}, "lowest_mixture_of_other_formulas": [{"formula": "SrGa4", "space_group": "I4/mmm", "share_of_atoms": 0.5, "formation_energy_eV_per_atom": -0.479, "structure_is_from": "the Materials Project"}, {"formula": "SrAuGa3", "space_group": "Cmcm", "share_of_atoms": 0.5, "formation_energy_eV_per_atom": -0.593, "structure_is_by_analogy": true}], "energy_above_that_mixture_meV_per_atom": 1}, "structure": {"cell": {"a": 4.364, "c": 11.019}, "sites": [["Sr", "1a", 0, 0, 0], ["Sr", "1b", 0.5, 0.5, 0.5017], ["Au", "1a", 0, 0, 0.3814], ["Ga", "1a", 0, 0, 0.6148], ["Ga", "1b", 0.5, 0.5, 0.113], ["Ga", "1b", 0.5, 0.5, 0.8831], ["Ga", "2c", 0.5, 0, 0.2485], ["Ga", "2c", 0.5, 0, 0.7507]], "relaxed_in": "r²SCAN", "before_relaxation": {"source": "a guess, made by putting other elements into another crystal's structure, and relaxing or resizing it with learned potentials", "space_group": "P4mm", "cell": {"a": 4.391, "c": 10.84}, "sites": [["Sr", "1a", 0, 0, 0], ["Sr", "1b", 0.5, 0.5, 0.4952], ["Au", "1a", 0, 0, 0.3749], ["Ga", "1a", 0, 0, 0.6114], ["Ga", "1b", 0.5, 0.5, 0.1109], ["Ga", "1b", 0.5, 0.5, 0.8807], ["Ga", "2c", 0.5, 0, 0.2441], ["Ga", "2c", 0.5, 0, 0.7486]]}}, "notes_on_the_results": {"notes": ["The relaxed crystal is itself among the listed phases, one built by analogy with a form of Ca₂AuGa₇.", "No moments survive from a start with parallel spins."]}, "run_times": {"relaxation_and_ground_state": ["The learned potential PET-MAD, first guess at the structure, which DFT may not use (10 atoms): 17 s on 4 vCPUs (AMD EPYC).", "r²SCAN single point, 4 runs (10 atoms): from 11 s (144 k-points, light settings) to 22 s (144 k-points, spin-polarised, light settings) on 4 vCPUs, summing to 74 s.", "r²SCAN relaxation, 2 runs (10 atoms, 5 steps): 14 s (196 k-points) and 19 s (384 k-points) on 16 vCPUs (AMD EPYC).", "r²SCAN single point with band energies (10 atoms, 256 k-points, bands at 121 k-points): 18 s on 16 vCPUs (AMD EPYC).", "r²SCAN single point with density of states (10 atoms, 147 k-points, 1,176-point k-mesh for the density of states): 14 s on 16 vCPUs (AMD EPYC).", "r²SCAN+SOC single point with density of states (10 atoms, 147 k-points, 1,176-point k-mesh for the density of states): 55 s on 16 vCPUs (AMD EPYC).", "Together these used 38 vCPU-minutes."]}}